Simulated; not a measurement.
{"formula": "AuS", "space_group": "C2/c", "property": "relaxed structure and formation energy", "method": {"name": "r²SCAN", "program": "dft", "known_error": "On compounds other than oxides and halides in our tests, it missed measured formation enthalpies by 0.06 eV per atom and volumes by 1.6% on average. Its competing phases and elements may have used any of our builds. Put on one zero, their energies agreed within 0.13 meV per atom in nine of ten, but about one magnetic run in fifty ended in another state."}, "notes": ["The values with spin–orbit coupling rest on a further run, with no atom moved. All the others leave it out.", "The hull is built from a list of measured and predicted phases of these elements, in the same method. Most of those were relaxed by a learned potential and then loosely by DFT, which in a few left the potential's cell as it was.", "In our tests the cohesive energies of 22 transition metals missed by 0.4 eV per atom on average, and a compound carries its elements' errors in proportion.", "The states at the Fermi level are averaged over about 0.1 eV.", "The formation energy is relative to fcc Au and orthorhombic S₈."], "caution": "Some of these results are doubtful; see the notes after them.", "values": {"formation_energy_eV_per_atom": -0.05, "energy_above_hull_meV_per_atom": 77, "cohesive_energy_eV_per_atom": 3.24, "band_gap_eV": 0.0, "states_at_fermi_level_per_eV_per_atom": 0.27, "unenhanced_sommerfeld_coefficient_mJ_per_K2_per_mol_of_atoms": 0.65, "density_g_per_cm3": 9.37, "volume_Å3_per_atom": 20.3, "magnetic_order": "none", "formation_energy_with_spin_orbit_eV_per_atom": -0.052, "band_gap_with_spin_orbit_eV": 0.0, "states_at_fermi_level_with_spin_orbit_per_eV_per_atom": 0.27, "dimensions_of_bonding": 3, "is_polar": false, "nearest_neighbours_Å": {"Au–S": 2.37}, "neighbours": {"Au": "4 S (2 at 2.37 and 2 at 2.59 Å) [AuS₄ square, angles 83 to 97°]", "S": "4 Au (2 at 2.37 and 2 at 2.59 Å)"}, "shortest_distances_of_other_pairs_Å": {"Au–Au": 3.58}, "lowest_mixture_of_other_formulas": [{"formula": "Au2S", "space_group": "Pn-3m", "share_of_atoms": 0.75, "formation_energy_eV_per_atom": -0.112, "structure_is_from": "the Materials Project"}, {"formula": "S", "share_of_atoms": 0.25}], "energy_above_that_mixture_meV_per_atom": 34}, "structure": {"cell": {"a": 5.875, "b": 4.577, "c": 6.365, "beta": 108.44}, "sites": [["Au", "4c", 0.25, 0.25, 0], ["S", "4e", 0, 0.0897, 0.25]], "relaxed_in": "r²SCAN", "before_relaxation": {"source": "a guess, made by putting other elements into a known structure and scaling its cell", "space_group": "C2/c", "cell": {"a": 5.44, "b": 5.107, "c": 6.421, "beta": 93.89}, "sites": [["Au", "4c", 0.25, 0.25, 0], ["S", "4e", 0, 0.0214, 0.25]]}}, "notes_on_the_results": {"notes": ["DFT reaches this structure both by itself and after a learned potential has taken the relaxation's first steps. No distortion of lower symmetry was looked for, except any that an order of spins or orbitals brings, so the crystal may be unstable against one.", "The crystal's relaxation moved far from the starting structure.", "Through its 4 S, Au shares edges with 2 Au, and corners with 8 Au (Au–S–Au 98 to 147°).", "The crystal lies 77 meV per atom above another structure of this formula, one built by analogy with a form of AuSe, in space group C2/m. That structure has a formation energy of −0.127 eV per atom and 23.0 Å³ per atom, and is listed with 4 atoms in its primitive cell. On its own mesh of k-points, that structure's gap is 0.9 eV in r²SCAN (a full calculation, which looks between those k-points, may find it up to 1 eV narrower, or closed).", "No lower state came from starting with parallel spins.", "Its electrons could fill whole bands, but these overlap the next by at least 1.27 eV."]}, "run_times": {"relaxation_and_ground_state": ["The learned potential PET-MAD, first guess at the structure, which DFT may not use (4 atoms): 13 s on 4 vCPUs (AMD EPYC).", "r²SCAN single point, 5 runs (4 atoms): from 6 s (384 k-points, light settings) to 10 s (384 k-points, spin-polarised, light settings) on 4 vCPUs (AMD EPYC), summing to 41 s.", "r²SCAN relaxation, 3 runs (4 atoms): from 7 s (180 k-points, 2 steps) to 25 s (400 k-points, 12 steps) on 4 vCPUs (AMD EPYC), summing to 44 s.", "r²SCAN relaxation, 2 runs (4 atoms, 5 steps): 7 s (480 k-points) and 21 s (2,888 k-points) on 16 vCPUs (Intel Xeon).", "r²SCAN single point with band energies (4 atoms, 605 k-points, bands at 695 k-points): 9 s on 16 vCPUs (AMD EPYC).", "r²SCAN single point with density of states (4 atoms, 1,792 k-points): 8 s on 16 vCPUs (AMD EPYC).", "r²SCAN+SOC single point with density of states (4 atoms, 1,792 k-points): 23 s on 16 vCPUs (AMD EPYC).", "Together these used 25 vCPU-minutes."]}}